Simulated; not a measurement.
{"formula": "CsSi2P3", "space_group": "C2/c", "property": "electric field gradients and quadrupole couplings", "method": {"name": "r²SCAN", "program": "dft", "known_error": "In our tests on 74 crystals, 83 quadrupole couplings of various elements lay typically 10% from the measured ones, and within 25% four times in five, though small ones can be far off."}, "notes": ["The gradients are for atoms at rest. Vzz is the tensor's principal value of largest size. A coupling is the size of eQVzz/h, for the isotope's tabulated quadrupole moment Q (Stone, IAEA, INDC(NDS)-0833, 2021). A site's number counts its element's sites in the structure's order."], "caution": "Some of these results are doubtful; see the notes after them.", "values": {"sites": {"Cs1": {"Vzz_1e21_V_per_m2": 13.2, "asymmetry": 0.43, "Vzz_axis": "towards a neighbouring Cs", "isotope": "133Cs", "quadrupole_coupling_size_MHz": 1.09, "highest_NQR_line_MHz": 0.229}, "Cs2": {"Vzz_1e21_V_per_m2": 13.3, "asymmetry": 0.41, "Vzz_axis": "towards a neighbouring Cs", "isotope": "133Cs", "quadrupole_coupling_size_MHz": 1.1, "highest_NQR_line_MHz": 0.232}, "Si1": {"Vzz_1e21_V_per_m2": 0.31, "asymmetry": 0.26}, "Si2": {"Vzz_1e21_V_per_m2": 0.31, "asymmetry": 0.25}, "Si3": {"Vzz_1e21_V_per_m2": -1.42, "asymmetry": 0.54}, "Si4": {"Vzz_1e21_V_per_m2": -1.57, "asymmetry": 0.6}, "Si5": {"Vzz_1e21_V_per_m2": 0.31, "asymmetry": 0.25}, "P1": {"Vzz_1e21_V_per_m2": -7.75, "asymmetry": 0.85}, "P2": {"Vzz_1e21_V_per_m2": -7.07, "asymmetry": 0.45}, "P3": {"Vzz_1e21_V_per_m2": -6.48, "asymmetry": 0.3}, "P4": {"Vzz_1e21_V_per_m2": -7.07, "asymmetry": 0.45}, "P5": {"Vzz_1e21_V_per_m2": -6.48, "asymmetry": 0.3}, "P6": {"Vzz_1e21_V_per_m2": -7.75, "asymmetry": 0.85}}}, "structure": {"cell": {"a": 10.286, "b": 10.286, "c": 22.482, "beta": 96.57}, "sites": [["Cs", "8f", 0.0784, 0.1874, 0.0658], ["Cs", "8f", 0.1705, 0.4377, 0.4339], ["Si", "4e", 0, 0.0601, 0.25], ["Si", "4e", 0, 0.565, 0.25], ["Si", "8f", 0.029, 0.1874, 0.8659], ["Si", "8f", 0.2212, 0.4375, 0.6347], ["Si", "8f", 0.2476, 0.1874, 0.75], ["P", "8f", 0.0819, 0.3127, 0.5756], ["P", "8f", 0.1039, 0.4315, 0.1896], ["P", "8f", 0.1159, 0.056, 0.6881], ["P", "8f", 0.1341, 0.1936, 0.3105], ["P", "8f", 0.1469, 0.3189, 0.8119], ["P", "8f", 0.1692, 0.0623, 0.9244]], "relaxed_in": "r²SCAN", "starting_structure": "a guess, made by putting other elements into another crystal's structure, and relaxing or resizing it with learned potentials"}, "ground_state": {"method": "r²SCAN", "program": "dft", "energy_above_hull_meV_per_atom": 0, "magnetic_order": "none"}, "notes_on_the_results": {"notes": ["Where the asymmetry is near 1, Vzz's sign and axis say little.", "The remaining notes are on the crystal's structure and ground state.", "At its size, the gap in r²SCAN is typically 20 to 40% too narrow, by our tests, and can be under half the real one."]}, "run_times": {"this_property": ["r²SCAN single point with electric field gradients (48 atoms, 36 k-points): 36 s on 16 vCPUs (Intel Xeon)."]}}